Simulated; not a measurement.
{"formula": "Pd2TiIn", "space_group": "Fm-3m", "property": "relaxed structure and ground state", "method": {"name": "PBE+D3", "program": "dft", "in_general": "The crystal is relaxed with density functional theory in a plane-wave PAW code, using PBE+D3, with spin. That is PBE, a GGA functional, with the D3(BJ) correction for dispersion forces. DFT starts from a learned potential's guess (PET-MAD or PET-OMat) where that lies near the starting structure, and from the starting structure too where the guess goes far. A few collinear magnetic orders are tried wherever a moment survives, and the relaxation keeps the starting symmetry unless such an order lowers it. All this is at 0 K, for perfectly ordered crystals, without zero-point energy, spin–orbit coupling or a Hubbard U."}, "structure": {"cell": {"a": 6.37}, "sites": [["Pd", "8c", 0.25, 0.25, 0.25], ["Ti", "4a", 0, 0, 0], ["In", "4b", 0.5, 0.5, 0.5]], "relaxed_in": "PBE+D3", "starting_structure": "a calculated one from the Materials Cloud three-dimensional crystals database, as copied in the data set Massive Atomic Diversity", "before_relaxation": {"space_group": "Fm-3m", "cell": {"a": 6.359}, "sites": [["Pd", "8c", 0.25, 0.25, 0.25], ["Ti", "4a", 0, 0, 0], ["In", "4b", 0.5, 0.5, 0.5]]}}, "values": {"volume_Å3_per_atom": 16.15, "density_g_per_cm3": 9.65, "formation_energy_eV_per_atom": -0.59, "band_gap_eV": 0.0, "magnetic_order": "none"}, "notes_on_the_results": {"notes": ["Relaxed Pd₂TiIn: space group Fm-3m, 4 atoms in the primitive cell, 16.15 Å³ per atom, 9.65 g/cm³", "Neighbours: Pd has 4 Ti at 2.76 Å, 4 In at 2.76 Å and 6 Pd at 3.19 Å. Ti has 8 Pd at 2.76 Å and 6 In at 3.19 Å. In has 8 Pd at 2.76 Å and 6 Ti at 3.19 Å.", "Formation energy: −0.590 eV per atom, from fcc Pd (space group Fm-3m), ω-Ti (space group P6/mmm; PBE+D3 puts this form 15 meV per atom lower than hcp Ti) and fcc In (space group Fm-3m, not its usual form).", "Magnetism: no moments. No lower state came from starting with parallel or opposed spins. The first, coarse run had moments, which died in the relaxation.", "Band gap (PBE+D3): none, so it is a metal. The density of states at the Fermi level, averaged over about 0.1 eV, is 0.88 per eV per atom."]}, "run_times": {"this_calculation": ["PBE+D3 single point, 12 runs: from 3 s (4 atoms, 5×5×5 k-mesh, spin-polarised) to 9 s (8 atoms, 256 k-points, spin-polarised, light settings) on 4 vCPUs (AMD EPYC), summing to 67 s.", "PBE+D3 relaxation, 3 runs (4 atoms, 4 steps): from 5 s (8×8×8 k-mesh, spin-polarised) to 11 s (15×15×15 k-mesh) on 4 vCPUs (AMD EPYC), summing to 22 s.", "PBE+D3 single point with band energies (4 atoms, 9×9×9 k-mesh, bands at 132 k-points): 9 s on 4 vCPUs (Intel Xeon).", "s-dftd3, D3 dispersion energies at several volumes (4 atoms): 1 s on 4 vCPUs (AMD EPYC).", "Together these used 6.6 vCPU-minutes."]}}